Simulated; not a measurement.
{"formula": "Ba4ZrV3O12", "space_group": "C2", "property": "relaxed structure and formation energy", "method": {"name": "r²SCAN+U (U = 1 eV on V)", "program": "dft", "known_error": "On oxides and halides with a U in our tests, it missed measured formation enthalpies by 0.03 eV per atom and volumes by 1% on average. Its competing phases and elements may have used any of our builds. Put on one zero, their energies agreed within 0.13 meV per atom in nine of ten, but about one magnetic run in fifty ended in another state."}, "notes": ["A learned potential took the relaxation's first steps, and DFT finished it. No distortion of lower symmetry was looked for, except any that an order of spins or orbitals brings, so the crystal may be unstable against one.", "The hull is built from a list of measured and predicted phases of these elements, in the same method. Most of those were relaxed by a learned potential and then loosely by DFT, which in a few left the potential's cell as it was.", "The energies of the metals with a U, and of O₂, F₂ and Cl₂, each have a shift that is fitted to measured formation enthalpies.", "A label such as Ba1 counts that element's sites, in the structure's order.", "Our list of phases has no other structure of this formula, so none was compared.", "Its gap is called direct or indirect in the zone of the magnetic cell, which is twice as large as the crystal's primitive cell and folds its bands.", "In our tests on six oxides and oxyhalides of Ti or V with one d electron, the gap in r²SCAN with a U was 0.1 to 0.7 eV too narrow in three, but about 0.8 too wide in the three whose measured gaps are only 0.1 to 0.2 eV.", "r²SCAN+U can choose the wrong magnetic order, or give one to a crystal that really has none.", "A U can give moments to a compound with one d electron that really has none, as it does the metal SrVO₃, and VO₂, whose ions really pair.", "With a U, an order of the d orbitals can distort a crystal far more than it really does."], "caution": "Some of these results are doubtful; see the notes after them.", "values": {"formation_energy_eV_per_atom": -3.093, "energy_above_hull_meV_per_atom": 44, "band_gap_eV": 0.88, "gap_is_direct": false, "least_direct_gap_eV": 1.02, "density_g_per_cm3": 5.94, "volume_Å3_per_atom": 13.78, "magnetic_order": "antiferromagnetic", "kind_of_order_is_decided_in_this_method": true, "net_moment_μB_per_formula_unit": 0.0, "dimensions_of_bonding": 3, "is_polar": true, "nearest_neighbours_Å": {"V–O": 1.84, "Zr–O": 2.04, "Ba–O": 2.73}, "neighbours": {"Ba1 and Ba2": "12 O at 2.73 to 3.14 Å", "Zr": "6 O (2 at 2.04, 2 at 2.08 and 2 at 2.17 Å) [ZrO₆ octahedron]", "V1 and V2": "6 O at 1.84 to 2.12 Å [VO₆ octahedron, uneven bonds, angles 79 to 100°]", "O1, O2 and O6": "1 V at 1.84 to 1.93 Å, 1 Zr at 2.04 to 2.17 Å (V–O–Zr 173 to 177°) and 4 Ba at 2.86 to 3.14 Å", "O3": "2 V at 1.86 and 2.12 Å (80° apart) and 4 Ba at 2.81 to 2.98 Å", "O4 and O5": "2 V at 1.87 to 2.08 Å (80 to 82° apart) and 4 Ba at 2.73 to 2.95 Å"}, "shortest_distances_of_other_pairs_Å": {"V–V": 2.57, "Ba–V": 3.41, "Ba–Zr": 3.62, "Ba–Ba": 3.87, "Zr–V": 3.97}, "lowest_mixture_of_other_formulas": [{"formula": "Ba3V2O8", "space_group": "R-3m", "share_of_atoms": 0.632, "formation_energy_eV_per_atom": -3.077, "structure_is_from": "the Materials Project"}, {"formula": "BaZrO3", "space_group": "Pm-3m", "share_of_atoms": 0.25, "formation_energy_eV_per_atom": -3.685, "structure_is_from": "the Materials Project"}, {"formula": "BaV10O15", "space_group": "Cmce", "share_of_atoms": 0.105, "formation_energy_eV_per_atom": -2.559, "structure_is_from": "the Materials Project"}, {"formula": "V", "share_of_atoms": 0.012}], "energy_above_that_mixture_meV_per_atom": 44}, "structure": {"cell": {"a": 10.052, "b": 5.797, "c": 9.961, "beta": 108.31}, "sites": [["Ba", "4c", 0.1315, 0, 0.3942], ["Ba", "4c", 0.2164, 0.4836, 0.1519], ["Zr", "2a", 0, 0.9873, 0], ["V", "2b", 0, 0.5155, 0.5], ["V", "4c", 0.0951, 0.4828, 0.7712], ["O", "4c", 0.0395, 0.7166, 0.867], ["O", "4c", 0.0437, 0.2343, 0.8737], ["O", "4c", 0.1081, 0.4869, 0.38], ["O", "4c", 0.1211, 0.7264, 0.6284], ["O", "4c", 0.1219, 0.2792, 0.6363], ["O", "4c", 0.2116, 0.9767, 0.1187]], "relaxed_in": "r²SCAN+U (U = 1 eV on V)", "before_relaxation": {"source": "a calculated one from the Open Quantum Materials Database", "space_group": "R-3m", "cell": {"a": 5.809, "c": 28.468}, "sites": [["Ba", "6c", 0, 0, 0.131], ["Ba", "6c", 0, 0, 0.2834], ["Zr", "3a", 0, 0, 0], ["V", "3b", 0, 0, 0.5], ["V", "6c", 0, 0, 0.4103], ["O", "18h", 0.1512, 0.8488, 0.4568], ["O", "18h", 0.1622, 0.8378, 0.6244]]}}, "notes_on_the_results": {"notes": ["The crystal's relaxation began in space group R-3m with 20 atoms in the primitive cell, and didn't keep that symmetry.", "Through its 12 O, Ba1 shares faces with 7 Ba, 1 Zr and 6 V, and corners with 9 Ba and 3 V. Through its 12 O, Ba2 shares faces with 7 Ba, 3 Zr and 4 V, and corners with 9 Ba and 3 V. Through its 6 O, Zr shares faces with 8 Ba, and corners with 6 V. Through its 6 O, V1 shares faces with 6 Ba and 2 V, and corners with 6 Ba. Through its 6 O, V2 shares faces with 7 Ba and 1 V, and corners with 3 Ba and 3 Zr.", "The formation energy is relative to bcc Ba, ω-Zr (not its usual form), V's fitted energy and O₂'s fitted energy.", "The lowest calculated mixture of competing phases rests on the fitted energy of V, with which that metal's compounds are usually off by 0.1 eV for each of its atoms, and seldom by over 0.3. Alloys and other metal-rich compounds of V are left out in r²SCAN+U, and one of them might lower the mixture.", "Against the structure on which the magnetic orders were first compared, the lowest one's relaxation strains the crystal by up to 1.2% and shifts atoms by up to 0.11 Å.", "Occupations of the d shells' natural orbitals, out of 1 for each spin, with U = 1 eV on V: V1, majority 0.94, 0.37, 0.30, 0.24 × 2 and minority 0.33, 0.30, 0.21, 0.20, 0.14; V2, majority 0.96, 0.36, 0.29, 0.25, 0.23 and minority 0.32, 0.28, 0.21, 0.19, 0.13.", "The electrons with a U may settle in several states, and this is the lowest that a search found in this cell. The orbitals with a U have less symmetry than the starting structure, and the atoms were free to follow."]}, "run_times": {"relaxation_and_ground_state": ["The learned potential PET-OMat, first guess at the structure, which DFT may not use (20 atoms): 22 s on 4 vCPUs (AMD EPYC).", "r²SCAN+U single point, 7 runs (20 atoms): from 21 s to 65 s (both of those: 32 k-points, spin-polarised) on 4 vCPUs (AMD EPYC), summing to 4.3 min.", "r²SCAN+U single point, 20 runs (spin-polarised): from 13 s (20 atoms, 72 k-points, light settings) to 2.2 min (40 atoms, 96 k-points) on 16 vCPUs (AMD EPYC), summing to 15 min.", "r²SCAN+U search for the lowest filling of the orbitals, 3 runs (spin-polarised, light settings): from 85 s (40 atoms, 6 k-points) to 8.1 min (20 atoms, 16 k-points) on 4 vCPUs (AMD EPYC), summing to 13 min.", "r²SCAN+U relaxation, 12 runs: from 17 s (20 atoms, 196 k-points, 7 steps) to 5.8 min (40 atoms, 32 k-points, spin-polarised, 31 steps) on 16 vCPUs (AMD EPYC), summing to 22 min.", "r²SCAN+U single point with band energies, 2 runs (40 atoms, 96 k-points, spin-polarised): 96 s (bands at 40 k-points) and 2.4 min (bands at 100 k-points) on 16 vCPUs (AMD EPYC).", "Together these used 12 vCPU-hours."]}}